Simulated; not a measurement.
{"formula": "Cu3SnF8", "space_group": "C222", "property": "band gap", "method": {"name": "HSE06, without phonons or spin–orbit coupling", "program": "The DFT code, with its own PAW data", "known_error": "In our tests on 44 magnetic insulators of 3d metals, HSE06 missed the measured gap, mostly an edge of absorption, by 0.7 eV on average, and was usually too wide."}, "notes": ["HSE06 with spin–orbit coupling isn't set up here for magnets.", "Spin–orbit coupling, which is left out, may change this gap.", "The remaining notes are on the crystal's structure and ground state.", "Without a U, r²SCAN can turn an insulating oxide or halide with moments into a metal.", "r²SCAN can give a metal moments that are too large, or that the real one lacks, and can choose the wrong order."], "caution": "The crystal's structure or ground state is in some doubt; see the notes after the results.", "values": {"band_gap_eV": 0.2, "gap_type": null, "least_direct_gap_eV": null, "band_gap_with_spin_orbit_eV": null, "sizes_of_the_largest_moments_within_atomic_spheres_μB": {"Cu": 0.57}}, "structure": {"cell": {"a": 5.421, "b": 9.894, "c": 6.408}, "sites": [["Cu", "2a", 0, 0, 0], ["Cu", "4k", 0.25, 0.25, 0.7779], ["Sn", "2d", 0, 0, 0.5], ["F", "4g", 0, 0.1959, 0], ["F", "4h", 0, 0.2025, 0.5], ["F", "8l", 0.2506, 0.4827, 0.7221]], "relaxed_in": "r²SCAN", "starting_structure": "a calculated one from the Alexandria database"}, "ground_state": {"method": "r²SCAN", "program": "dft", "energy_above_hull_meV_per_atom": 154, "band_gap_eV": 0.0, "band_gap_with_spin_orbit_eV": 0.0, "magnetic_order": "ferromagnetic", "kind_of_order_is_decided_in_this_method": false}, "notes_on_the_results": {"notes": ["By itself the majority spin has a gap of 2.07 eV, and the minority spin one of 0.20.", "The band edges were sought over the whole zone, but the least direct gap wasn't.", "HSE06's state is the lowest that the DFT code found in a search among other orbitals, spin states and valences, in the ground state's cell and magnetic order.", "It lies 1.2 meV per atom below the state that HSE06 reaches without a search, which over the whole zone has no gap, or one under 0.05 eV.", "So the result hangs on a very small difference in energy.", "Its electrons have less symmetry than the structure, which wasn't relaxed in that state.", "A distortion would probably widen the gap.", "The search can miss a lower state, and doesn't try orders of the charges or orbitals that need a larger cell.", "The gap is from a k-mesh of 90 points, and changes by under 1% on one of 224.", "The remaining notes are on the crystal's structure and ground state.", "The magnetic order is undecided, since the lowest states are too close to rank with confidence."]}, "run_times": {"this_property": ["HSE06 single point (12 atoms, 90 k-points, spin-polarised): 2.6 min on 16 vCPUs (Intel Xeon).", "HSE06 search for a lower state of the electrons (12 atoms, 90 k-points, spin-polarised): 23 min on 16 vCPUs (Intel Xeon).", "HSE06 single point with a search for the band edges (12 atoms, 90 k-points, spin-polarised): 2.3 min on 16 vCPUs (Intel Xeon).", "HSE06 single point with a search for the band edges, on a denser k-mesh (12 atoms, 224 k-points, spin-polarised): 6.2 min on 16 vCPUs (Intel Xeon).", "HSE06 single point, repeated for the band edges of the state without a search (12 atoms, 90 k-points, spin-polarised): 2.9 min on 16 vCPUs (Intel Xeon).", "HSE06 single point for the band edges of the state without a search (12 atoms, 90 k-points, spin-polarised): 1.9 min on 16 vCPUs (Intel Xeon).", "Together these used 10 vCPU-hours."]}}